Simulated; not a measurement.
{"material": "amorphous SiO₂/largely crystalline HfO₂ with an oxide layer of Li", "family": "dipole layers between amorphous silica and largely crystalline hafnia", "design": {"dopant": "Li", "codopant": null, "share": 50}, "added_cations_1e14_per_cm2": {"Li": 7.26}, "method": "Learned potentials made this structure. NEP89 quenched the two films, and PET-MAD relaxed them, and then, with every mass set to 25 u, melted the middle of the stack at 5000 K, held it at 3200 K for 4.5 ps, cooled it to 1400 K in 9 ps and then to 100 K, and relaxed it. r²SCAN at 500 eV (PAW, Γ point, dipole correction) then relaxed it for up to 12 steps, towards 0.12 eV/Å. Atoms tagged 0 stayed where the potentials put them, and those tagged 2 moved as one body. The undoped stacks' and crystalline oxides' values were calculated beforehand in the DFT code, with the same PAW files. A threshold shift is the vacuum step of a blank, which is the same stack with a layer of HfO₂, less this stack's.", "check_against_measurements": "This method missed its check: for six elements, differences between mean shifts were 0.32 V off, where 0.25 was allowed and predicting no change gives 0.44. That supports a large change's direction, and not its size. The other quantities are unchecked. No measured shift was compared for Li.", "limits": "There is no silicon channel, gate metal or fixed charge, and the layer was put at the interface by hand. The potentials have no explicit long-range electrostatics. PET-MAD's energies favour large dipoles more than r²SCAN's do, so it probably exaggerates differences between layers. The slab's free faces can set its gap. The melt's height is fixed by an assumed volume for each oxide, which the added thickness mostly repeats.", "note": "This is one small glass. Its step scatters from glass to glass by 0.6 to 1.2 V, depending on the layer, so only the mean of many is a prediction. A state's shares are as the DFT code divides it among the atoms, and another division would give other shares.", "zero_of_the_shifts": "The blank only adds HfO₂ to HfO₂, which should shift nothing, yet its vacuum step lies 0.26 ± 0.05 V from that of the stack with no layer, for an unknown cause. So the zero of these shifts is unsure by about that much, and those from the blank were mostly more negative than the measured ones.", "threshold_shift_of_all_cells_V": {"mean": -0.852, "standard_error": 0.079, "cells": 126, "mean_from_the_stack_with_no_layer": -0.586}, "r2SCAN": {"vacuum_step_hafnia_less_silica_eV": -0.197, "slab_gap_eV": 4.232, "highest_filled_state_shares": {"O": 0.93, "Si": 0.03, "Hf": 0.01, "Li": 0.03}, "lowest_empty_state_shares": {"O": 0.64, "Si": 0.21, "Hf": 0.08, "Li": 0.07}, "threshold_shift_V": -0.819, "largest_force_left_eV_per_angstrom": 0.068, "dopants": {"Li": {"effective_coordination_number": 2.75, "oxygen_bond_angstrom": 1.968, "share_of_its_oxygens_on_Si": 0.65, "share_of_its_oxygens_on_Hf": 0.6}}, "Si_O_Si_bridges": 40, "oxygens_on_one_Si": 16, "O_O_bonds": 0}, "structure_from_the_learned_potentials": {"cell_angstrom": [10.5, 10.5, 28.0], "elements": "O Si O O O Si Si Si Si O O Si O O O O Si O O O O O O Si O Si O O O O O Si O O O O Si O O Si O O Si O Si Si O O O Si Si Si Si O Si Si O Si O O O Si Si O O O O O O O O O O Hf O O O Hf Hf Hf O O O Hf O O O O Hf Hf Hf Hf O Hf Hf O O O O O Hf Hf O O O Hf Hf Hf O O O O O O O Hf O O O O O O O Hf O O Hf Hf Hf O O Hf O O O O Hf O O O O O O Hf O O Li Li Li Li O Li Li Li Li O", "tags": "100111011111110000011000110101110111101010111000010100011101000001110001222211122121211111112122112221212221222211121112211212122111221122112212111111111111", "positions_angstrom": [[5.889, 7.604, 11.965], [4.524, 10.298, 6.11], [1.972, 4.996, 6.656], [3.14, 0.029, 9.923], [1.927, 4.35, 10.98], [2.037, 0.944, 13.317], [3.104, 3.962, 7.226], [9.626, 7.745, 12.567], [5.318, 8.992, 11.436], [1.277, 8.662, 10.292], [8.965, 6.836, 13.775], [6.119, 8.63, 15.509], [3.548, 0.866, 13.827], [8.538, 1.223, 12.333], [4.598, 0.019, 7.748], [3.506, 0.895, 5.446], [0.924, 6.164, 7.121], [7.426, 4.479, 6.503], [9.435, 8.549, 8.82], [10.108, 3.06, 11.422], [6.354, 10.274, 11.683], [1.912, 10.171, 7.051], [0.801, 6.593, 8.69], [9.848, 1.529, 6.454], [7.315, 8.84, 16.598], [8.573, 2.865, 12.062], [3.828, 8.836, 5.886], [4.713, 9.135, 16.22], [4.62, 3.964, 6.559], [0.565, 4.604, 13.397], [4.232, 5.812, 10.801], [0.084, 7.684, 9.701], [3.237, 8.404, 8.404], [5.835, 2.311, 14.53], [5.67, 5.289, 13.037], [0.552, 8.29, 13.052], [2.378, 9.589, 11.029], [7.57, 10.186, 7.703], [8.317, 3.747, 13.316], [2.565, 8.672, 6.93], [8.639, 9.044, 12.275], [9.697, 3.078, 6.861], [6.949, 2.418, 15.769], [6.953, 5.604, 10.724], [5.624, 6.025, 11.601], [2.15, 1.126, 6.329], [9.974, 0.565, 7.767], [9.91, 5.659, 6.737], [6.497, 2.114, 7.09], [3.469, 4.398, 10.347], [7.138, 0.727, 6.519], [8.001, 10.357, 11.631], [8.919, 4.444, 7.209], [8.658, 4.427, 8.827], [4.135, 9.626, 9.032], [7.325, 4.365, 9.762], [5.373, 8.998, 9.808], [0.978, 3.722, 12.134], [6.092, 4.233, 8.705], [1.564, 0.108, 11.968], [2.488, 2.455, 7.225], [8.942, 10.105, 8.585], [6.124, 3.7, 7.162], [1.508, 7.546, 6.447], [8.492, 1.073, 5.675], [7.501, 3.061, 10.771], [8.646, 0.133, 10.114], [9.848, 7.085, 11.04], [3.309, 4.565, 8.691], [6.03, 0.002, 5.574], [0.724, 1.404, 5.597], [4.33, 3.204, 10.963], [3.626, 2.766, 20.736], [5.376, 3.882, 21.017], [0.13, 5.292, 20.535], [5.37, 5.253, 22.486], [1.012, 6.562, 15.279], [4.903, 0.656, 15.336], [7.077, 4.732, 18.171], [7.129, 1.299, 22.126], [7.127, 0.043, 20.544], [3.267, 4.546, 13.858], [1.875, 0.003, 22.498], [4.44, 5.99, 14.639], [7.124, 8.016, 20.727], [5.447, 9.056, 18.883], [1.655, 2.401, 12.807], [6.222, 9.854, 14.455], [1.592, 8.366, 14.744], [3.603, 9.152, 17.989], [0.091, 5.044, 18.322], [1.707, 4.593, 15.08], [3.615, 5.293, 20.535], [1.591, 0.922, 16.388], [8.88, 3.881, 21.02], [8.873, 5.256, 22.487], [3.534, 5.165, 16.319], [5.282, 3.87, 18.808], [8.882, 0.004, 22.496], [5.377, 0.004, 22.5], [5.374, 9.134, 21.027], [3.805, 5.427, 18.326], [3.623, 0.042, 20.543], [1.835, 9.315, 18.988], [0.129, 2.766, 20.738], [3.62, 6.544, 22.12], [1.877, 3.884, 21.023], [0.173, 8.957, 17.929], [0.128, 0.044, 20.539], [0.123, 8.018, 20.73], [5.38, 2.446, 22.546], [1.869, 7.696, 22.55], [8.408, 1.83, 15.546], [8.202, 6.355, 17.458], [3.501, 0.836, 17.04], [3.628, 1.297, 22.126], [8.905, 3.999, 18.883], [0.077, 0.533, 17.563], [3.27, 7.249, 18.064], [1.879, 2.446, 22.554], [5.374, 7.694, 22.548], [1.926, 4.362, 18.731], [1.514, 2.763, 15.778], [7.122, 6.547, 22.116], [10.03, 8.632, 15.949], [7.119, 5.292, 20.531], [7.098, 7.971, 18.374], [8.875, 9.134, 21.023], [0.129, 1.295, 22.127], [6.108, 1.44, 16.818], [1.963, 9.268, 16.533], [9.531, 6.699, 15.832], [7.131, 2.767, 20.733], [8.87, 7.696, 22.547], [0.222, 6.923, 17.856], [5.793, 6.335, 18.285], [1.872, 9.134, 21.024], [3.622, 8.017, 20.736], [1.18, 0.207, 14.494], [6.981, 3.955, 16.359], [1.873, 5.254, 22.497], [8.878, 2.447, 22.553], [8.857, 8.901, 18.884], [0.123, 6.548, 22.12], [3.32, 7.523, 14.284], [6.112, 7.083, 15.093], [5.68, 2.077, 10.79], [10.477, 1.121, 11.263], [9.338, 3.33, 14.979], [10.243, 1.32, 19.199], [3.714, 9.044, 11.834], [7.576, 5.408, 13.523], [8.584, 10.484, 15.898], [4.621, 3.38, 13.091], [4.894, 1.973, 18.155], [10.211, 4.743, 16.327]]}, "structure_after_r2SCAN": {"cell_angstrom": [10.5, 10.5, 28.0], "elements": "O Si O O O Si Si Si Si O O Si O O O O Si O O O O O O Si O Si O O O O O Si O O O O Si O O Si O O Si O Si Si O O O Si Si Si Si O Si Si O Si O O O Si Si O O O O O O O O O O Hf O O O Hf Hf Hf O O O Hf O O O O Hf Hf Hf Hf O Hf Hf O O O O O Hf Hf O O O Hf Hf Hf O O O O O O O Hf O O O O O O O Hf O O Hf Hf Hf O O Hf O O O O Hf O O O O O O Hf O O Li Li Li Li O Li Li Li Li O", "tags": "100111011111110000011000110101110111101010111000010100011101000001110001222211122121211111112122112221212221222211121112211212122111221122112212111111111111", "positions_angstrom": [[5.9, 7.711, 11.941], [4.524, 10.298, 6.11], [1.972, 4.996, 6.656], [3.127, 0.068, 9.858], [1.908, 4.514, 10.905], [2.013, 1.123, 13.192], [3.104, 3.962, 7.226], [9.627, 7.85, 12.509], [5.322, 9.1, 11.428], [1.272, 8.722, 10.255], [8.965, 6.956, 13.711], [6.099, 8.907, 15.366], [3.523, 1.057, 13.701], [8.56, 1.322, 12.289], [4.598, 0.019, 7.748], [3.506, 0.895, 5.446], [0.924, 6.164, 7.121], [7.426, 4.479, 6.503], [9.435, 8.549, 8.82], [10.076, 3.208, 11.343], [6.355, 10.403, 11.604], [1.912, 10.171, 7.051], [0.801, 6.593, 8.69], [9.848, 1.529, 6.454], [7.283, 9.159, 16.461], [8.574, 2.969, 12.037], [3.828, 8.836, 5.886], [4.7, 9.425, 16.082], [4.62, 3.964, 6.559], [0.548, 4.794, 13.297], [4.256, 5.916, 10.744], [0.101, 7.707, 9.691], [3.237, 8.404, 8.404], [5.824, 2.565, 14.36], [5.701, 5.415, 12.987], [0.544, 8.444, 12.959], [2.359, 9.672, 10.989], [7.57, 10.186, 7.703], [8.342, 3.87, 13.279], [2.565, 8.672, 6.93], [8.608, 9.119, 12.206], [9.697, 3.078, 6.861], [6.915, 2.721, 15.616], [6.962, 5.705, 10.65], [5.649, 6.135, 11.547], [2.15, 1.126, 6.329], [9.974, 0.565, 7.767], [9.91, 5.659, 6.737], [6.497, 2.114, 7.09], [3.47, 4.498, 10.342], [7.138, 0.727, 6.519], [8.006, 10.458, 11.598], [8.919, 4.444, 7.209], [8.658, 4.427, 8.827], [4.135, 9.626, 9.032], [7.315, 4.411, 9.752], [5.378, 9.025, 9.802], [0.942, 3.895, 12.043], [6.092, 4.233, 8.705], [1.554, 0.257, 11.856], [2.488, 2.455, 7.225], [8.942, 10.105, 8.585], [6.124, 3.7, 7.162], [1.508, 7.546, 6.447], [8.492, 1.073, 5.675], [7.46, 3.134, 10.786], [8.671, 0.202, 10.084], [9.861, 7.121, 11.024], [3.309, 4.565, 8.691], [6.03, 0.002, 5.574], [0.724, 1.404, 5.597], [4.312, 3.315, 10.999], [3.643, 3.086, 20.578], [5.393, 4.202, 20.859], [0.146, 5.612, 20.377], [5.387, 5.573, 22.328], [1.027, 6.773, 15.185], [4.884, 0.92, 15.209], [7.078, 5.021, 18.013], [7.146, 1.619, 21.969], [7.144, 0.363, 20.387], [3.256, 4.794, 13.729], [1.892, 0.323, 22.341], [4.453, 6.2, 14.548], [7.141, 8.336, 20.57], [5.455, 9.354, 18.731], [1.627, 2.57, 12.682], [6.175, 10.109, 14.285], [1.599, 8.566, 14.646], [3.613, 9.443, 17.86], [0.116, 5.289, 18.208], [1.71, 4.82, 14.964], [3.632, 5.613, 20.378], [1.557, 1.141, 16.24], [8.897, 4.201, 20.862], [8.89, 5.576, 22.329], [3.531, 5.383, 16.199], [5.296, 4.162, 18.655], [8.899, 0.324, 22.339], [5.394, 0.324, 22.342], [5.391, 9.454, 20.869], [3.823, 5.72, 18.197], [3.64, 0.362, 20.385], [1.843, 9.614, 18.834], [0.146, 3.086, 20.58], [3.637, 6.864, 21.963], [1.894, 4.204, 20.866], [0.181, 9.188, 17.801], [0.145, 0.364, 20.381], [0.14, 8.338, 20.573], [5.397, 2.766, 22.388], [1.886, 8.017, 22.392], [8.371, 2.099, 15.483], [8.189, 6.649, 17.319], [3.469, 1.102, 16.891], [3.645, 1.617, 21.969], [8.898, 4.293, 18.731], [0.022, 0.761, 17.385], [3.291, 7.534, 17.889], [1.896, 2.766, 22.396], [5.391, 8.014, 22.391], [1.953, 4.628, 18.6], [1.446, 2.97, 15.59], [7.138, 6.867, 21.958], [10.036, 8.842, 15.827], [7.136, 5.612, 20.373], [7.098, 8.273, 18.23], [8.892, 9.454, 20.865], [0.146, 1.615, 21.969], [6.046, 1.777, 16.674], [1.961, 9.515, 16.4], [9.541, 6.913, 15.741], [7.148, 3.087, 20.575], [8.887, 8.016, 22.39], [0.222, 7.161, 17.738], [5.792, 6.622, 18.145], [1.889, 9.454, 20.866], [3.639, 8.337, 20.579], [1.14, 0.403, 14.358], [6.941, 4.278, 16.171], [1.89, 5.574, 22.339], [8.895, 2.767, 22.396], [8.862, 9.189, 18.728], [0.14, 6.868, 21.962], [3.329, 7.73, 14.196], [6.095, 7.354, 14.977], [5.64, 2.129, 10.963], [10.465, 1.271, 11.115], [9.431, 3.504, 14.927], [10.188, 1.6, 19.014], [3.71, 9.164, 11.806], [7.583, 5.512, 13.526], [8.582, 10.8, 15.973], [4.618, 3.606, 13.028], [4.815, 2.292, 18.003], [10.22, 4.96, 16.23]]}, "run_times": ["melt and quench of 2 cells with the learned potential PET-MAD, 64 runs (156 atoms): 1,979 to 5,468 s each on 4 vCPUs (AMD EPYC, Intel Xeon).", "r²SCAN relaxation, 126 runs (156 atoms): 79 to 797 s each on 16 vCPUs (AMD EPYC, Intel Xeon).", "HSE06 single point, 4 runs (156 atoms): 360 to 636 s each on 16 vCPUs (AMD EPYC, Intel Xeon)."]}